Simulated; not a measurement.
{"formula": "SrNiNpS3", "space_group": "Cmcm", "property": "electric field gradients and quadrupole couplings", "method": {"name": "r²SCAN", "program": "our DFT code", "known_error": "In our tests on 74 crystals, none a known magnet or with a U, 83 quadrupole couplings lay typically 10% from the measured ones, but small ones can be far off, and in four salts with nearly degenerate d orbitals Fe's Mössbauer splittings were mostly 1.6 to 3 times too large."}, "notes": ["The gradients are for atoms at rest. Vzz is the tensor's principal value of largest size. A coupling is the size of eQVzz/h, for the isotope's tabulated quadrupole moment Q (Stone, IAEA, INDC(NDS)-0833, 2021). A site's number counts its element's sites in the structure's order.", "Spin–orbit coupling is left out, which can move the gradients at and beside Np. In our tests it moved some heavy elements' by next to nothing, and Bi's in Bi₂Se₃ by over half.", "The gradient at Ni is less sure than the known error says. In our repeats of gradients over 0.3 × 10²¹ V/m² that passed our other checks, our DFT code's and VASP's sizes differed by over a quarter at 17 of 48 sites of Ni and 12 of 44 of Ir, against 4% of all others.", "The gradients are those of the magnetic state, whose order, uneven filling of the orbitals or slight distortion can give a site a gradient or an asymmetry that the structure's symmetry forbids. Where it makes a site's atoms differ, the largest is given. An NQR line leaves out the hyperfine field of that order, which would split it.", "The remaining notes are on the crystal's structure and ground state.", "A partly filled 5f shell has several states in r²SCAN, and a calculation can end in one that is up to 0.1 eV per atom above the lowest, with another gap and another ranking of the magnetic orders.", "The ground state's moments on neptunium are the spins alone, without the orbital moments that spin–orbit coupling brings. The real moments on neptunium, and their order, may be quite different, or they may vanish.", "r²SCAN puts the filled 5f levels of neptunium too high and the empty ones too low, so the real gap may be much wider than r²SCAN's.", "The ground state's two gaps alone don't show whether spin–orbit coupling has inverted the bands.", "r²SCAN can choose the wrong magnetic order, or give one to a crystal that really has none."], "caution": "The crystal's structure or ground state is in some doubt; see the notes after the results.", "values": {"sites": {"Sr": {"Vzz_1e21_V_per_m2": 3.31, "asymmetry": 0.25, "isotope": "87Sr", "quadrupole_coupling_size_MHz": 24.4, "highest_NQR_line_MHz": 4.05}, "Ni": {"Vzz_1e21_V_per_m2": -2.38, "asymmetry": 0.12, "isotope": "61Ni", "quadrupole_coupling_size_MHz": 9.31, "highest_NQR_line_MHz": 4.66}, "Np": {"Vzz_1e21_V_per_m2": null}, "S1": {"Vzz_1e21_V_per_m2": 5.15, "asymmetry": 0.53, "Vzz_axis": "along a", "isotope": "33S", "quadrupole_coupling_size_MHz": 8.64, "highest_NQR_line_MHz": 4.52}, "S2": {"Vzz_1e21_V_per_m2": 4.51, "asymmetry": 0.11, "Vzz_axis": "towards a neighbouring Ni", "isotope": "33S", "quadrupole_coupling_size_MHz": 7.56, "highest_NQR_line_MHz": 3.79}}}, "structure": {"cell": {"a": 3.917, "b": 12.869, "c": 10.181}, "sites": [["Sr", "4c", 0, 0.2565, 0.25], ["Ni", "4c", 0, 0.5268, 0.25], ["Np", "4a", 0, 0, 0], ["S", "4c", 0, 0.9309, 0.25], ["S", "8f", 0, 0.3632, 0.5756]], "relaxed_in": "r²SCAN", "starting_structure": "a calculated one from the Alexandria database"}, "ground_state": {"method": "r²SCAN", "program": "our DFT code", "energy_above_hull_meV_per_atom": 21, "magnetic_order": "ferrimagnetic", "kind_of_order_is_decided_in_this_method": false}, "notes_on_the_results": {"notes": ["In 10²¹ V/m², Vzz comes out as +13.6 (asymmetry 0.36) at Np. That isn't given as a value, since the f shell may be partly filled, and this calculation can't be relied on for which of its orbitals are filled.", "By Löwdin's projections, S1's p orbital along the axis of Vzz holds 1.52 electrons, and the two across it 1.55 each on average; S2's p orbital along the axis of Vzz holds 1.53 electrons, and the two across it 1.56 each on average. These counts move charge from anions to cations, so they compare only between sites with like neighbours, and to about 0.03 electron. In our tests an imbalance of under 0.2 electron followed the gradient poorly.", "The remaining notes are on the crystal's structure and ground state.", "The magnetic order is undecided, since the lowest states are too close to rank with confidence.", "The gap depends on the order: in r²SCAN and on the same k-points, another state, with opposed spins and no net moment, has a gap that is 0.12 eV wider."]}, "run_times": {"this_property": ["Our DFT code, r²SCAN single point with electric field gradients (12 atoms, 180 k-points, spin-polarised): 50 s on 16 vCPUs (Intel Xeon).", "Our DFT code, r²SCAN single point (12 atoms, 180 k-points, spin-polarised): 54 s on 16 vCPUs (Intel Xeon).", "Together these used 28 vCPU-minutes."]}}